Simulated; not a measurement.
{"formula": "FeRuRh2", "space_group": "P4/mmm", "property": "Bader charges", "method": {"name": "r²SCAN, with Bader's analysis of the density", "program": "our DFT code", "known_error": "In our tests on over 100 crystals, our DFT code's and VASP's mean charges of an element differed by 0.01 e in the median, and by about 0.3 e at most, in perchlorates, where our DFT code's match a calculation with all the electrons."}, "notes": ["A Bader charge is not an oxidation state: in a salt it's usually smaller, and in an alloy it also counts how the atoms share the space.", "Our own script averages the atoms' charges, and gives any maximum of the density on a bond between two like atoms of a non-metal or metalloid to those atoms.", "Electrons between the atoms, as in an electride, count as an atom's unless the density has a maximum there.", "The remaining notes are on the crystal's structure and ground state.", "r²SCAN puts the magnetic metals Cr, Fe and Co too low in energy beside many of their compounds, so one that has been made can seem unstable, most of all where that element is among its competing phases.", "r²SCAN can give a metal moments that are too large, or that the real one lacks, and can choose the wrong order."], "caution": "The crystal's structure or ground state is in some doubt; see the notes after the results.", "values": {"mean_charges_e": {"Fe": 0.58, "Ru": 0.16, "Rh": -0.37}, "mean_basin_volumes_Å3": {"Fe": 10.4, "Ru": 13.6, "Rh": 14.7}}, "structure": {"cell": {"a": 2.697, "c": 7.34}, "sites": [["Fe", "1a", 0, 0, 0], ["Ru", "1b", 0, 0, 0.5], ["Rh", "2h", 0.5, 0.5, 0.2439]], "relaxed_in": "r²SCAN", "starting_structure": "a calculated one from the Alexandria database"}, "ground_state": {"method": "r²SCAN", "program": "our DFT code", "energy_above_hull_meV_per_atom": 96, "magnetic_order": "antiferromagnetic"}, "notes_on_the_results": {"notes": ["The remaining notes are on the crystal's structure and ground state.", "Against the structure on which the magnetic orders were first compared, the lowest one's relaxation strains the crystal by up to 1.6% and shifts atoms by up to 0.04 Å."]}, "run_times": {"this_property": ["Our DFT code, r²SCAN single point with Bader charges (8 atoms, 800 k-points, spin-polarised): 33 s on 4 vCPUs (AMD EPYC)."]}}